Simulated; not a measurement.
{"formula": "Cs2SrVI6", "space_group": "Fm-3m", "property": "band gap", "method": {"name": "HSE06, without phonons or spin–orbit coupling, but for the values that name the coupling", "program": "dft", "known_error": "In our tests on 44 magnetic insulators of 3d metals, HSE06 missed the measured gap, mostly an edge of absorption, by 0.7 eV on average, and was usually too wide."}, "notes": ["Whether the gap is direct is judged in the zone of the magnetic cell, which is twice as large as the crystal's primitive cell and folds its bands.", "Excitations within a partly filled d shell can absorb light far below this gap.", "That is with the moments along c, and is only an estimate, since a magnet's band edges may be other states in the two methods.", "The remaining notes are on the crystal's structure and ground state.", "r²SCAN+U+rVV10 can choose the wrong magnetic order, or give one to a crystal that really has none."], "structure": {"cell": {"a": 12.048}, "sites": [["Cs", "8c", 0.25, 0.25, 0.25], ["Sr", "4a", 0, 0, 0], ["V", "4b", 0.5, 0.5, 0.5], ["I", "24e", 0.2635, 0, 0]], "relaxed_in": "r²SCAN+U+rVV10 (U = 1 eV on V)", "starting_structure": "a calculated one from the Alexandria database"}, "values": {"band_gap_eV": 3.67, "gap_type": "direct", "least_direct_gap_eV": 3.67, "band_gap_with_spin_orbit_eV": 3.64, "sizes_of_the_largest_moments_within_atomic_spheres_μB": {"V": 2.69}}, "ground_state": {"method": "r²SCAN+U+rVV10", "program": "dft", "energy_above_hull_meV_per_atom": 53, "band_gap_eV": 2.75, "band_gap_with_spin_orbit_eV": 2.73, "magnetic_order": "antiferromagnetic"}, "notes_on_the_results": {"notes": ["The gap with spin–orbit coupling is HSE06's, less the 0.03 eV that the coupling takes from the gap in r²SCAN+U+rVV10 on this structure.", "The remaining notes are on the crystal's structure and ground state.", "The spins lie 8.5 Å or more apart and hardly couple, so they would be paramagnetic at all but the lowest temperatures."]}, "run_times": {"this_property": ["HSE06 single point with band energies (20 atoms, 8 k-points, bands at 3 k-points, spin-polarised): 67 s on 32 vCPUs (Intel Xeon)."]}}